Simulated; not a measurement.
{"step": "BBr3* → BBr2* + Br*", "face": "Mo(321)", "about": "Part of a network of reactions for the thermal atomic layer deposition of Mo on itself. The slab was cut from the crystal at rev-vdW-DF2's lattice (a = 3.149 Å), and is 8.2 Å thick, with its lowest 45% of atoms held. It has narrow (110) terraces, between close-packed steps. In rev-vdW-DF2's tests of this slab with Cl, CO and an adatom, a finer k-mesh than the energies' moved an energy of adsorption by up to 0.02 eV (0.9%), a wider cell (where the site was the same) by 0.010 eV (0.5%), and more held layers by 0.007 eV (0.4%), where the percentages are of those energies' mean size.", "method": "Plane-wave PAW DFT in our DFT code. rev-vdW-DF2 made the structures and vibrations, from starts that learned potentials proposed, and r²SCAN+rVV10, optB88-vdW and RPBE are single points on those structures. optB88-vdW is close kin to rev-vdW-DF2, so their agreement shows little, and RPBE has no dispersion, so it binds large fragments too weakly. A star marks what is adsorbed. Each fragment is alone in its cell on a clean face, where a film that grows is crowded and rough. Energies are electronic, with no zero-point energy unless they say so. The slab is Mo66, with its lowest 30 atoms held, in a cell of 1.11 nm² by 25 Å, with a dipole correction. Its k-mesh is 2×2 shifted for structures and 3×3 for energies, which are extrapolated from a Gaussian smearing of 0.2 eV. Each energy had a search for lower electronic states. rev-vdW-DF2's also tested for a magnet, and the other methods have spin only where it found one. Wavenumbers are with the slab held still, so by the reduced mass the stretch of a bond to one of its atoms is too low, by up to about half where that atom is much the lighter. Reactants and products are each at their lowest found, and apart, from runs that aren't among those timed here. Free molecules and solids were relaxed in rev-vdW-DF2 too, in cells and meshes of their own, and each method has one cutoff for them and the slab. Atoms count as bonded within 1.22 times the sum of their covalent radii plus 0.1 Å, and hollows of different stacking aren't told apart.", "search": "The learned potential PET-MAD began 18 scans and 40 guesses with the bonds half made, and refined the lowest, which it also tried at 24 other places. Another learned potential climbed from 32 copies of the lowest tops. DFT tried 2 of the lowest paths, and a lower one may exist. Moves between sites and conformers are taken to be faster than the step. One calculator jumped between all these structures, which is the likely cause of any warning on its trajectory's energy.", "known_errors": ["Against 15 barriers of small molecules on Ru, Rh, Ir and NiAl, derived from measurements (three are those of functionals that match molecular beams, one of them RPBE), the mean absolute error was 0.41 eV (46% of the mean size) in rev-vdW-DF2, 0.50 (55%) in r²SCAN+rVV10, 0.35 (39%) in optB88-vdW and 0.16 (18%) in RPBE. On average rev-vdW-DF2 put the 7 from the gas 0.56 eV (77%) too low, the 5 splittings on the surface 0.29 eV (31%) too low and the 3 recombinations 0.28 eV (22%) too high. In rev-vdW-DF2, 29 differences between them of over 0.2 eV (0.87 on average) were 58% off, and 86% had the right sign. So rev-vdW-DF2 missed our pass mark (0.2 eV and 25%, with differences under 50% off and 85% right in sign). RPBE met it. Trends between faces are barely tested. No measured case had a halogen, a precursor or a large ligand, or was on Mo or a silicide.", "A random 162 steps were searched again on PET-MAD alone, about three times as hard and from another seed. In rev-vdW-DF2 its top was over 0.1 eV lower (about 14% of a typical barrier) in 24, and that much higher in 11. Only 10 of the lower ones were converged saddles that lead to the products, and those were at most 0.5 eV lower.", "As a test of the program alone, VASP made r²SCAN+rVV10 single points on the same structures for 1099 steps of smaller fragments without spin. Its barriers differed from our DFT code's by a mean 0.004 eV (0.6% of their mean size), and by at most 0.03."], "outcome": "On the lowest proposed path DFT found no saddle, and its start relaxed straight to the products. The top is no stationary point: DFT relaxed it with its reacting coordinates held where PET-MAD's path was highest, and with springs on any other bond within the adsorbate that was about to part.", "top_above_the_free_molecule_eV": {"rev-vdW-DF2": -2.98, "r²SCAN+rVV10": -3.32, "optB88-vdW": -2.94, "RPBE": -1.69, "range": "1.63 eV, 60% of their mean size (0.38 eV without RPBE)", "signs": "agree"}, "rates": {"about": "By transition-state theory, at kT/h over the highest in free energy of the top and the two sides, with no tunnelling, diffusion or count of equivalent paths. Where two fragments meet, a constant is per site, and is to be multiplied by both coverages. The adsorbate's atoms vibrate harmonically on a rigid slab, with imaginary modes and those under 50 cm⁻¹ raised to that, which understates the entropy of what is loosely bound.", "°C": [200, 300, 400], "backward": {"rev-vdW-DF2_zero_point_change_to_the_top_eV": -0.01, "rev-vdW-DF2_prefactor_over_the_top_at_300_°C_per_s": "3.3e+12", "log10_rate_constant_per_s": {"rev-vdW-DF2": [1.8, 3.7, 5.0], "r²SCAN+rVV10": [0.7, 2.8, 4.3], "optB88-vdW": [1.9, 3.8, 5.1], "RPBE": [0.5, 2.6, 4.1], "range": [1.4, 1.2, 1.0], "range_without_RPBE": [1.2, 1.0, 0.8]}}}, "in_rev-vdW-DF2": {"apart": {"Br*": "Br to 2 Mo", "BBr2*": "Br to 1 Mo; B to 3 Mo; Br to 2 Mo"}, "along_the_path": {"top": {"eV_against_the_top_on_the_structures_mesh": 0.0, "parting_B2–Br4_Å": 2.46, "bonded": "Br to 1 Mo (×2); B to 2 Mo; Br to 2 Mo"}, "after": {"eV_against_the_top_on_the_structures_mesh": -4.11, "parting_B2–Br4_Å": 5.29, "bonded": "Br to 2 Mo (×3); B to 4 Mo"}}, "at_the_top": {"bonds_to_the_slab_Å": {"Br1–Mo(s)": [2.69], "B2–Mo(s)": [2.26, 2.35], "Br3–Mo(s)": [2.7], "Br4–Mo(s)": [2.69, 2.7]}, "own_bonds_Å": {"Br1–B2": 2.09, "B2–Br3": 2.06, "B2–Br4": 2.46}, "bader_charge_e": -1.02, "bader_charges_e": {"Br1": -0.43, "B2": 0.31, "Br3": -0.44, "Br4": -0.46}, "work_function_eV": {"clean": 4.45, "with_it": 4.32}, "d_band_centre_of_the_bonded_atoms_when_clean_eV": -0.18, "largest_move_of_a_slab_atom_Å": 0.11, "wavenumbers_cm-1": "120i 35 46 53 94 106 118 122 137 219 409 501", "structure_Å": "Br1 0.00 0.00 2.59; B2 1.53 -0.91 1.49; Br3 2.53 -2.28 2.64; Br4 3.21 0.89 1.47; Mo(s) -0.22 -0.88 0.05; Mo(s) 1.82 -2.77 0.08; Mo(s) 2.76 2.40 -0.69; Mo(s) 4.74 0.45 -0.70"}}, "notes": ["BBr3* has no energy, as it relaxed to B* + 3 Br*.", "Past the top further bonds part, to give B* + 3 Br*, so the path doesn't end at the equation's products, and any backward rate follows only from detailed balance.", "No barrier was sought between the gas and its adsorbed state."], "run_times": ["a search for a fragment's poses with the learned potential PET-MAD (70 atoms): 504 s on 16 vCPUs (AMD EPYC).", "a search for a step's saddles with the learned potential PET-MAD (70 atoms): 619 s on 16 vCPUs (Intel Xeon).", "rev-vdW-DF2 search for a saddle and its ends in our DFT code, with the learned potential PET-MAD choosing the steps, 2 runs (70 atoms): 654 to 4,120 s each on 16 vCPUs (Intel Xeon).", "rev-vdW-DF2 relaxation of a slab in our DFT code (66 atoms): 29 s on 16 vCPUs (AMD EPYC).", "rev-vdW-DF2 single point on a slab in our DFT code, with a search for lower electronic states, 3 runs (66 to 70 atoms): 16 to 300 s each on 16 vCPUs (AMD EPYC).", "r²SCAN+rVV10 single point on a slab in our DFT code, with a search for lower electronic states, 2 runs (66 to 70 atoms): 117 to 148 s each on 16 vCPUs (AMD EPYC).", "optB88-vdW single point on a slab in our DFT code, with a search for lower electronic states, 2 runs (66 to 70 atoms): 36 to 217 s each on 16 vCPUs (AMD EPYC, Intel Xeon).", "RPBE single point on a slab in our DFT code, with a search for lower electronic states, 2 runs (66 to 70 atoms): 34 to 57 s each on 16 vCPUs (AMD EPYC).", "searches for saddles and their ends with a learned potential, and not DFT (70 atoms): 42 s on one shared H100.", "rev-vdW-DF2 force constants of an adsorbate by finite differences in our DFT code (70 atoms): 883 s on 16 vCPUs (Intel Xeon)."]}